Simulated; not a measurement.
{"material": "amorphous Zn₅₂In₄₈ oxide", "family": "amorphous oxide semiconductors", "design": {"base": "In", "second": "Zn", "second_percent": 52, "third": null, "third_percent": 0, "fourth": null, "fourth_percent": 0}, "nominal_atomic_percent": {"In": 21.43, "O": 55.36, "Zn": 23.21}, "method": "The learned potential PET-MAD-S 1.6 cooled 6 melts of about 103 atoms (starting temperature 3100 to 3400 K) at 68 to 75 K/ps, with its pressure corrected to DFT's, to 45% of their starting temperature, and then to 300 K in a few ps. r²SCAN+rVV10 then relaxed each glass's atoms and volume at 0 K. Springs kept the hot anions from pairing. So fast a quench leaves more disorder than a real glass has, and the composition may really crystallise or unmix. VASP then calculated the cells in r²SCAN+rVV10 at one k-point, without spin. A cell counts as relaxed if no force is over 0.15 eV/Å. A learned potential proposes how the ions follow a strain or a field, and directions in which it slides are pinned. That can leave one cell's modulus a fifth too high. The moduli are Voigt's averages, an upper bound. Neighbours are counted within 1.32 times the cation's usual distance to its three nearest anions, and their means are over the cations. The mean bond length averages each kind of bond's median. The formation energy is from the elements' crystals and molecules, whose runs had their own cutoff and k-meshes, with no correction. The electrons' responses are plain r²SCAN's. ε∞ is from our DFT code, by perturbation theory on a 3×3×3 mesh, with the cells as VASP had relaxed them. The ions' part of κ is VASP's, with Born charges from a finite field at one k-point. The spectrum is VASP's, of independent electrons on a 3×3×3 mesh, with the empty bands raised by HSE06's shift. Tauc's line is fitted where α is 30,000 to 200,000 per cm, and no gap is given where it ends well below the cells' lowest transitions. The index is at 633 nm, from our DFT code's ε∞, with that spectrum's dispersion.", "check_against_measurements": {"summary": "Against measurements on dense films and bulk glasses of oxides and oxynitrides, this method's mean error, and its root-mean-square error in a change, were: density 1% low and 5% (45 cases); Young's modulus 18% low and 21% (29 cases); index 1% high and 3% (34 cases); dielectric constant κ 3% low and 37% (76 cases); Tauc gap 13% low and 23% (31 cases, and 1 with no value). Over amorphous materials of all sorts, they were 1% high and 2% for 50 bond lengths, and 1% high and 13% for 53 coordination numbers. No formation energy or thermal conductivity was compared. Those cases had ε∞ from VASP's finite field at one k-point, so the index and κ with our DFT code's ε∞ haven't been compared with measurements.", "properties": {"density": {"bar": "met", "least_change_taken_as_resolved": "12%"}, "Young's modulus": {"bar": "missed, with an error in a change of 21% (23% among films), against a bar of 11% and 64% for predicting no change", "least_change_taken_as_resolved": "26%"}, "refractive index": {"bar": "missed, with an error in a change of 4.1% among films, against a bar of 3.5% and 19% for predicting no change", "least_change_taken_as_resolved": "7%"}, "dielectric constant κ": {"bar": "missed, with an error in a change of 37% (45% among films), against a bar of 15% and 90% for predicting no change", "least_change_taken_as_resolved": "57%"}, "mean bond length": {"bar": "missed, with an error in a change of 2.7% among films, against a bar of 2% and 22% for predicting no change", "least_change_taken_as_resolved": "4%"}, "mean coordination number": {"bar": "missed, with an error in a change of 13% (15% among films), against a bar of 10% and 69% for predicting no change", "least_change_taken_as_resolved": "17%"}}}, "density_g_per_cm3": {"mean": 6.423, "standard_error": 0.022, "cells": 6}, "youngs_modulus_gpa": {"mean": 107.661, "standard_error": 1.671, "cells": 6}, "refractive_index": {"mean": 2.256, "standard_error": 0.011, "cells": 4}, "static_dielectric_constant": {"mean": 15.16, "standard_error": 0.273, "cells": 4}, "mean_coordination": {"mean": 4.887, "standard_error": 0.02, "cells": 6}, "mean_bond_length_angstrom": {"mean": 2.085, "standard_error": 0.003, "cells": 6}, "formation_energy_ev_per_atom": {"mean": -1.665, "standard_error": 0.005, "cells": 6}, "reuss_lower_bound_on_youngs_modulus_gpa": 100.721, "neighbours": {"In": {"O": {"number": 5.576, "median_distance_angstrom": 2.163}}, "O": {"In": {"number": 2.158, "median_distance_angstrom": 2.163}, "Zn": {"number": 1.783, "median_distance_angstrom": 1.992}}, "Zn": {"O": {"number": 4.252, "median_distance_angstrom": 1.992}}}, "notes_on_the_results": {"remarks": ["HSE06's highest filled and lowest empty levels at Γ, which may be a defect's, lie 1.93, 2.05, 1.95, 2.20 eV apart in the cells. It puts the six levels on each side of the gap 1.18 eV further apart, on average, than r²SCAN does.", "No Tauc gap is given, since the fitted line ends below the cells' lowest transitions.", "The cells' own indices are 2.269, 2.269, 2.263, 2.224, and those cells' mean density is 6.408 g/cm³.", "These cells' mean spectrum absorbs at the index's wavelength (α is about 3,000 cm⁻¹), so that figure is the real part."]}, "run_times": ["r²SCAN response to a field in our DFT code, 4 runs (101 to 103 atoms): 33 to 46 s each on one H100."]}